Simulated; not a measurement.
{"material": "amorphous SiO₂/largely crystalline HfO₂ with an oxide layer of 50% B and 50% Sc, at 10.9×10¹⁴ cations/cm²", "family": "thinner and thicker dipole layers between amorphous silica and largely crystalline hafnia", "design": {"dopant": "Sc", "codopant": "B", "share": 50, "cations": 12}, "added_cations_1e14_per_cm2": {"B": 5.44, "Sc": 5.44}, "method": "Learned potentials made this structure. NEP89 quenched the two films, and PET-MAD relaxed them, and then, with every mass set to 25 u, melted the middle of the stack at 5000 K, held it at 3200 K for 4.5 ps, cooled it to 1400 K in 9 ps and then to 100 K, and relaxed it. r²SCAN at 500 eV (PAW, Γ point, dipole correction) then relaxed it for up to 12 steps, towards 0.12 eV/Å. Atoms tagged 0 stayed where the potentials put them, and those tagged 2 moved as one body. The undoped stacks' and crystalline oxides' values were calculated beforehand in the DFT code, with the same PAW files. A threshold shift is the vacuum step of a blank, which is the same stack with a layer of HfO₂, less this stack's. The blank's layer has as many cations as this one. What HSE06 adds to the blank is taken from a blank with eight. No cell was tested for whether bonds still join the silica to the hafnia.", "check_against_measurements": "At this dose the method failed its check. With La, Al and Y, mean shifts from the blank were 0.37 V off, where predicting no shift gives 0.29, though the three came out in the measured order. From the stack with no layer, which wasn't the check's zero, they were 0.20 V off. The measured values were interpolated or scaled from other doses, and the other elements and quantities are unchecked at this one. No measured shift was compared for B. Measured with Sc alone, in other stacks: −0.05 V for a whole film of its oxide, with fixed charge taken out (Adachi et al., ECS Transactions 11(4), 157, 2007).", "limits": "There is no silicon channel, gate metal or fixed charge, and the layer was put at the interface by hand. The potentials have no explicit long-range electrostatics. PET-MAD's energies favour large dipoles more than r²SCAN's do, so it probably exaggerates differences between layers. The slab's free faces can set its gap. The melt's height is fixed by an assumed volume for each oxide, which the added thickness mostly repeats.", "note": "This is one small glass. Its step scatters from glass to glass by 0.6 to 1.2 V, depending on the layer, so only the mean of many is a prediction. A state's shares are as the DFT code divides it among the atoms, and another division would give other shares.", "zero_of_the_shifts": "The blank only adds HfO₂ to HfO₂, which should shift nothing, yet its vacuum step lies 0.41 ± 0.05 V from that of the stack with no layer, for an unknown cause. So the zero of these shifts is unsure by about that much, and those from the blank were mostly more negative than the measured ones. This layer's mean shift is negative from the blank and positive from the stack with no layer, so the calculation doesn't show which way it moves a threshold.", "threshold_shift_of_all_cells_V": {"mean": -0.246, "standard_error": 0.081, "cells": 127, "mean_from_the_stack_with_no_layer": 0.161}, "r2SCAN": {"vacuum_step_hafnia_less_silica_eV": -1.719, "slab_gap_eV": 4.295, "highest_filled_state_shares": {"O": 0.95, "Si": 0.02, "Hf": 0.01, "Sc": 0.01, "B": 0.01}, "lowest_empty_state_shares": {"O": 0.39, "Si": 0.0, "Hf": 0.6, "Sc": 0.0, "B": 0.0}, "threshold_shift_V": 0.373, "largest_force_left_eV_per_angstrom": 0.079, "dopants": {"B": {"effective_coordination_number": 2.97, "oxygen_bond_angstrom": 1.367, "share_of_its_oxygens_on_Si": 0.25, "share_of_its_oxygens_on_Hf": 0.44}, "Sc": {"effective_coordination_number": 4.67, "oxygen_bond_angstrom": 2.061, "share_of_its_oxygens_on_Si": 0.17, "share_of_its_oxygens_on_Hf": 0.7}}, "Si_O_Si_bridges": 43, "oxygens_on_one_Si": 10, "O_O_bonds": 0}, "HSE06_on_that_structure": {"vacuum_step_hafnia_less_silica_eV": -1.833, "slab_gap_eV": 5.414}, "structure_from_the_learned_potentials": {"cell_angstrom": [10.5, 10.5, 30.0], "elements": "O Si Si Si O O O Si O O O O O O O Si O O Si Si O O Si O O Si O O Si O Si O Si O Si O O O Si O O O O O Si Si O O O Si O O O O Si O O Si O O O O O Si O Si O Si Si Si O O O O Hf O O O Hf Hf O Hf O Hf Hf O O Hf O O O O Hf O O O O Hf Hf O O O Hf O O Hf O O O O Hf O Hf Hf O O Hf Hf Hf O O O O O O O O O Hf O O Hf Hf Hf Hf O O O O Hf O O O O Sc Sc O O O Sc Sc O O Sc B O O O O O O O O B O B O Sc O O B B O B", "tags": "000101011001010100111011011100010111100000010000100101010111101011000101121212111112222212121112122222221121222112121211212212111121221211222111111111111111111111111111111111", "positions_angstrom": [[7.743, 0.365, 5.731], [9.655, 6.299, 8.35], [7.18, 1.645, 6.606], [8.577, 7.293, 11.278], [1.966, 5.513, 5.933], [2.704, 4.155, 9.761], [10.245, 7.582, 7.565], [2.434, 9.268, 10.501], [1.291, 10.308, 11.02], [6.762, 8.245, 5.537], [7.498, 1.3, 8.184], [10.026, 1.746, 10.862], [8.402, 5.485, 7.699], [7.433, 10.124, 14.534], [0.429, 5.288, 8.272], [7.447, 0.836, 15.629], [3.124, 0.401, 6.958], [3.268, 7.054, 7.696], [10.326, 2.023, 15.241], [2.644, 3.698, 11.297], [7.198, 6.533, 10.968], [9.973, 4.476, 5.98], [5.61, 6.589, 11.2], [0.764, 1.116, 16.144], [5.882, 6.712, 7.524], [9.162, 5.026, 13.255], [8.318, 8.74, 12.136], [6.766, 9.784, 10.225], [1.796, 0.036, 7.828], [5.55, 1.588, 6.407], [4.544, 6.226, 8.282], [2.141, 7.874, 11.251], [3.195, 3.532, 8.374], [9.354, 7.014, 9.839], [9.559, 2.099, 12.372], [8.409, 0.984, 12.594], [9.171, 3.679, 12.341], [1.057, 1.199, 8.722], [6.973, 10.341, 8.733], [4.412, 6.795, 5.397], [4.245, 4.676, 7.9], [9.366, 8.758, 5.546], [4.045, 2.17, 8.483], [4.768, 4.133, 14.1], [7.913, 9.271, 6.126], [8.308, 4.665, 6.302], [7.144, 5.593, 5.499], [2.264, 9.379, 8.873], [4.115, 3.441, 11.933], [2.872, 6.86, 6.118], [5.365, 10.351, 8.375], [4.759, 6.413, 9.851], [7.734, 9.245, 7.775], [3.934, 9.93, 10.795], [6.051, 6.814, 5.912], [1.978, 2.24, 11.182], [7.751, 3.126, 6.276], [7.624, 10.101, 12.901], [7.655, 0.114, 17.088], [8.758, 1.739, 15.389], [3.447, 6.924, 17.0], [1.903, 3.441, 7.362], [9.475, 6.387, 12.337], [0.908, 4.65, 6.839], [1.904, 4.852, 12.133], [5.439, 9.566, 11.242], [0.64, 10.018, 6.857], [0.274, 8.526, 6.365], [4.538, 0.976, 7.525], [0.983, 1.26, 10.38], [1.712, 7.989, 5.728], [3.488, 0.573, 16.647], [7.766, 4.273, 16.941], [2.222, 5.793, 22.781], [7.613, 0.783, 19.176], [10.195, 2.298, 22.575], [4.724, 4.029, 16.625], [2.223, 9.294, 22.784], [4.715, 2.293, 20.374], [4.798, 5.559, 20.476], [3.696, 0.193, 20.115], [10.223, 6.083, 20.46], [0.664, 2.61, 18.726], [3.689, 9.292, 24.182], [6.353, 0.549, 23.08], [7.468, 2.3, 22.782], [4.941, 5.798, 22.598], [6.353, 7.547, 23.08], [3.503, 3.87, 20.776], [4.984, 0.546, 24.554], [0.754, 5.663, 18.651], [7.799, 4.049, 24.598], [10.035, 9.318, 20.444], [5.989, 3.95, 20.834], [6.106, 0.676, 20.956], [7.466, 9.299, 22.785], [1.9, 9.642, 18.728], [3.689, 2.292, 24.182], [8.946, 2.297, 24.162], [10.238, 7.548, 24.529], [7.797, 0.55, 24.597], [10.194, 5.797, 22.575], [3.688, 5.792, 24.18], [4.94, 9.298, 22.598], [0.986, 7.677, 20.804], [10.172, 2.066, 20.476], [2.541, 7.542, 24.598], [1.831, 4.908, 15.68], [2.541, 4.043, 24.598], [4.984, 7.544, 24.555], [1.109, 0.543, 23.063], [0.758, 8.108, 16.785], [9.132, 9.003, 17.237], [1.109, 4.042, 23.06], [0.862, 0.488, 20.911], [2.54, 0.542, 24.603], [7.607, 7.196, 19.433], [8.946, 5.796, 24.162], [2.054, 7.299, 18.359], [9.692, 8.945, 15.313], [10.239, 4.044, 24.53], [8.777, 0.492, 20.848], [10.236, 0.547, 24.53], [4.984, 4.046, 24.556], [5.806, 6.298, 18.791], [4.942, 2.299, 22.599], [6.262, 1.961, 15.655], [9.655, 10.42, 18.63], [5.3, 9.33, 20.549], [5.982, 7.408, 20.985], [2.223, 2.291, 22.784], [5.529, 7.373, 17.059], [1.108, 7.544, 23.06], [8.944, 9.297, 24.162], [6.51, 4.239, 15.47], [7.468, 5.798, 22.783], [9.65, 7.897, 18.882], [0.586, 4.084, 20.884], [7.799, 7.547, 24.597], [6.353, 4.048, 23.081], [10.194, 9.297, 22.575], [3.114, 5.915, 19.45], [8.612, 2.559, 19.235], [3.719, 8.46, 19.495], [4.735, 2.154, 17.129], [9.283, 4.04, 18.012], [6.062, 10.365, 12.489], [7.564, 7.714, 17.373], [6.917, 9.262, 19.379], [2.098, 4.074, 19.34], [1.736, 1.083, 17.827], [8.793, 7.604, 21.062], [5.726, 6.179, 15.577], [3.714, 5.408, 15.443], [0.629, 4.597, 15.239], [5.316, 8.05, 11.768], [3.177, 7.008, 14.036], [7.824, 4.946, 14.102], [5.894, 1.86, 18.737], [3.285, 2.446, 18.626], [5.001, 9.257, 16.662], [10.391, 3.582, 15.863], [1.228, 8.138, 14.387], [0.412, 8.407, 15.481], [8.619, 5.416, 19.436], [4.722, 4.334, 12.764], [5.26, 5.484, 12.279], [1.52, 6.656, 12.664], [0.046, 5.247, 14.16], [3.157, 9.241, 15.15], [3.035, 9.676, 19.47], [2.639, 8.127, 14.581], [0.122, 1.994, 13.633], [3.898, 9.85, 16.144]]}, "structure_after_r2SCAN": {"cell_angstrom": [10.5, 10.5, 30.0], "elements": "O Si Si Si O O O Si O O O O O O O Si O O Si Si O O Si O O Si O O Si O Si O Si O Si O O O Si O O O O O Si Si O O O Si O O O O Si O O Si O O O O O Si O Si O Si Si Si O O O O Hf O O O Hf Hf O Hf O Hf Hf O O Hf O O O O Hf O O O O Hf Hf O O O Hf O O Hf O O O O Hf O Hf Hf O O Hf Hf Hf O O O O O O O O O Hf O O Hf Hf Hf Hf O O O O Hf O O O O Sc Sc O O O Sc Sc O O Sc B O O O O O O O O B O B O Sc O O B B O B", "tags": "000101011001010100111011011100010111100000010000100101010111101011000101121212111112222212121112122222221121222112121211212212111121221211222111111111111111111111111111111111", "positions_angstrom": [[7.743, 0.365, 5.731], [9.655, 6.299, 8.35], [7.18, 1.645, 6.606], [8.615, 7.093, 11.292], [1.966, 5.513, 5.933], [2.675, 4.102, 9.77], [10.245, 7.582, 7.565], [2.464, 9.173, 10.487], [1.317, 10.196, 11.025], [6.762, 8.245, 5.537], [7.498, 1.3, 8.184], [10.079, 1.623, 10.839], [8.402, 5.485, 7.699], [7.554, 9.795, 14.496], [0.429, 5.288, 8.272], [7.584, 0.489, 15.598], [3.124, 0.401, 6.958], [3.268, 7.054, 7.696], [10.457, 1.674, 15.179], [2.759, 3.531, 11.267], [7.247, 6.313, 10.974], [9.973, 4.476, 5.98], [5.66, 6.47, 11.191], [0.876, 0.725, 16.057], [5.882, 6.712, 7.524], [9.243, 4.81, 13.261], [8.346, 8.535, 12.099], [6.787, 9.763, 10.22], [1.796, 0.036, 7.828], [5.55, 1.588, 6.407], [4.544, 6.226, 8.282], [2.195, 7.744, 11.187], [3.195, 3.532, 8.374], [9.383, 6.948, 9.849], [9.632, 1.87, 12.366], [8.486, 0.755, 12.574], [9.248, 3.444, 12.387], [1.057, 1.199, 8.722], [6.973, 10.341, 8.733], [4.412, 6.795, 5.397], [4.245, 4.676, 7.9], [9.366, 8.758, 5.546], [4.045, 2.17, 8.483], [4.959, 3.811, 13.957], [7.913, 9.271, 6.126], [8.308, 4.665, 6.302], [7.144, 5.593, 5.499], [2.264, 9.379, 8.873], [4.286, 3.281, 11.748], [2.872, 6.86, 6.118], [5.365, 10.351, 8.375], [4.784, 6.372, 9.85], [7.734, 9.245, 7.775], [3.971, 9.798, 10.807], [6.051, 6.814, 5.912], [2.087, 2.082, 11.159], [7.751, 3.126, 6.276], [7.682, 9.882, 12.869], [7.802, -0.266, 17.031], [8.89, 1.402, 15.365], [3.574, 6.537, 16.893], [1.903, 3.441, 7.362], [9.53, 6.158, 12.319], [0.908, 4.65, 6.839], [2.066, 4.616, 12.223], [5.484, 9.468, 11.245], [0.64, 10.018, 6.857], [0.274, 8.526, 6.365], [4.538, 0.976, 7.525], [1.038, 1.154, 10.374], [1.712, 7.989, 5.728], [3.608, 0.21, 16.569], [7.91, 3.86, 16.853], [2.38, 5.35, 22.674], [7.74, 0.366, 19.1], [10.353, 1.855, 22.467], [4.819, 3.649, 16.496], [2.381, 8.851, 22.677], [4.853, 1.86, 20.272], [4.953, 5.122, 20.375], [3.85, -0.247, 19.987], [10.369, 5.648, 20.358], [0.802, 2.181, 18.631], [3.846, 8.849, 24.074], [6.511, 0.106, 22.972], [7.626, 1.858, 22.675], [5.098, 5.356, 22.49], [6.511, 7.104, 22.973], [3.649, 3.443, 20.694], [5.141, 0.103, 24.447], [0.892, 5.222, 18.547], [7.956, 3.606, 24.491], [10.192, 8.883, 20.341], [6.138, 3.523, 20.723], [6.247, 0.24, 20.85], [7.623, 8.856, 22.677], [2.051, 9.202, 18.613], [3.846, 1.849, 24.074], [9.103, 1.855, 24.055], [10.395, 7.105, 24.422], [7.955, 0.107, 24.49], [10.352, 5.354, 22.467], [3.845, 5.35, 24.072], [5.098, 8.855, 22.491], [1.144, 7.236, 20.691], [10.317, 1.623, 20.373], [2.698, 7.099, 24.49], [1.973, 4.545, 15.572], [2.698, 3.6, 24.49], [5.142, 7.101, 24.447], [1.266, 0.1, 22.955], [0.871, 7.672, 16.69], [9.263, 8.58, 17.151], [1.266, 3.6, 22.952], [1.021, 0.058, 20.8], [2.698, 0.099, 24.495], [7.757, 6.758, 19.33], [9.103, 5.354, 24.055], [2.191, 6.86, 18.266], [9.812, 8.551, 15.224], [10.396, 3.601, 24.423], [8.926, 0.045, 20.76], [10.394, 0.104, 24.423], [5.142, 3.603, 24.448], [5.944, 5.877, 18.692], [5.099, 1.856, 22.491], [6.392, 1.596, 15.605], [9.812, 9.993, 18.543], [5.449, 8.886, 20.439], [6.141, 6.971, 20.882], [2.381, 1.848, 22.676], [5.643, 6.998, 17.001], [1.266, 7.101, 22.952], [9.102, 8.854, 24.055], [6.631, 3.881, 15.399], [7.625, 5.355, 22.675], [9.79, 7.466, 18.786], [0.732, 3.645, 20.785], [7.956, 7.104, 24.489], [6.511, 3.605, 22.973], [10.351, 8.854, 22.467], [3.265, 5.471, 19.334], [8.755, 2.123, 19.15], [3.864, 8.013, 19.399], [4.857, 1.78, 17.045], [9.428, 3.614, 17.926], [6.118, 10.225, 12.515], [7.691, 7.306, 17.28], [7.058, 8.83, 19.283], [2.245, 3.643, 19.25], [1.869, 0.668, 17.734], [8.946, 7.164, 20.961], [5.845, 5.814, 15.53], [3.848, 5.055, 15.31], [0.752, 4.27, 15.168], [5.434, 7.942, 11.755], [3.314, 6.694, 13.938], [7.899, 4.745, 14.088], [6.035, 1.46, 18.644], [3.422, 2.032, 18.55], [5.127, 8.905, 16.642], [10.541, 3.227, 15.792], [1.377, 7.826, 14.31], [0.534, 8.018, 15.396], [8.77, 4.983, 19.344], [4.862, 4.132, 12.647], [5.255, 5.373, 12.261], [1.645, 6.455, 12.578], [0.119, 4.993, 14.17], [3.327, 8.891, 15.076], [3.187, 9.235, 19.351], [2.791, 7.8, 14.508], [0.236, 1.69, 13.574], [4.042, 9.493, 16.086]]}, "run_times": ["melt and quench of 2 cells with the learned potential PET-MAD, 64 runs (174 atoms): 3,039 to 5,379 s each on 4 vCPUs (AMD EPYC).", "r²SCAN relaxation, 127 runs (174 atoms): 98 to 826 s each on 16 vCPUs (AMD EPYC, Intel Xeon).", "HSE06 single point, 4 runs (174 atoms): 584 to 919 s each on 16 vCPUs (AMD EPYC, Intel Xeon)."]}